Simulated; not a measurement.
{"formula": "ZnS", "space_group": "R3m", "property": "orbital make-up of the electronic states", "method": {"name": "r²SCAN, with Löwdin's projections of the states", "program": "our DFT code", "known_error": "In our tests on 61 crystals, our DFT code and VASP agreed within 0.05 eV on a centre and 1 point on a share nine times in ten, but another choice of orbitals often changes a share by 10 to 60% of itself, and typically moves a centre by 0.1 eV, or by 0.3 for an early metal's d and 0.7 for a metal's p."}, "notes": ["Our DFT code projects the states on free atoms' orbitals, made orthogonal by Löwdin's method, and our own script averages over energy, so counts and shares are approximate.", "A shell's centre is the mean energy of the middle 80% of its filled states, over all its element's atoms, and its marks are the means around their 10% and 90% points. Its count includes its share of the bonds, so a formally empty shell has one too.", "In our tests against measurement (in arXiv:1505.05245 and arXiv:2007.11150), r²SCAN put the d states of Zn and Cd 1.6 to 3.2 eV too high.", "Energies are from the valence-band top, and states are counted down to −17 eV. A shell may have gaps between its marks, so its centre is a mean and needn't be a level. Weight in a distant band can pull a mark far out, and the centre too.", "The shares of the highest filled and the lowest empty state are means over any states that are degenerate with them. Those within 0.3 eV can differ, since a flatter band nearby can outweigh that state.", "The remaining notes are on the crystal's structure and ground state.", "The gap in r²SCAN is typically 20 to 30% too narrow, by our tests."], "caution": "Some of these results are doubtful; see the notes after them.", "structure": {"cell": {"a": 3.81, "c": 168.143}, "sites": [["Zn", "3a", 0, 0, 0], ["Zn", "3a", 0, 0, 0.0371], ["Zn", "3a", 0, 0, 0.0741], ["Zn", "3a", 0, 0, 0.1297], ["Zn", "3a", 0, 0, 0.1852], ["Zn", "3a", 0, 0, 0.2407], ["Zn", "3a", 0, 0, 0.2963], ["Zn", "3a", 0, 0, 0.3519], ["Zn", "3a", 0, 0, 0.426], ["Zn", "3a", 0, 0, 0.5], ["Zn", "3a", 0, 0, 0.5556], ["Zn", "3a", 0, 0, 0.6111], ["Zn", "3a", 0, 0, 0.6482], ["Zn", "3a", 0, 0, 0.7223], ["Zn", "3a", 0, 0, 0.7778], ["Zn", "3a", 0, 0, 0.8149], ["Zn", "3a", 0, 0, 0.8704], ["Zn", "3a", 0, 0, 0.9259], ["S", "3a", 0, 0, 0.0232], ["S", "3a", 0, 0, 0.0603], ["S", "3a", 0, 0, 0.1158], ["S", "3a", 0, 0, 0.1713], ["S", "3a", 0, 0, 0.2269], ["S", "3a", 0, 0, 0.2824], ["S", "3a", 0, 0, 0.338], ["S", "3a", 0, 0, 0.4121], ["S", "3a", 0, 0, 0.4862], ["S", "3a", 0, 0, 0.5417], ["S", "3a", 0, 0, 0.5972], ["S", "3a", 0, 0, 0.6343], ["S", "3a", 0, 0, 0.7084], ["S", "3a", 0, 0, 0.7639], ["S", "3a", 0, 0, 0.801], ["S", "3a", 0, 0, 0.8565], ["S", "3a", 0, 0, 0.912], ["S", "3a", 0, 0, 0.9861]], "relaxed_in": "r²SCAN", "starting_structure": "a calculated one from the Materials Project"}, "values": {"filled_shells": {"Zn 3d": {"electrons_per_atom": 10.0, "centre_eV": -6.13, "lower_mark_eV": -6.5, "upper_mark_eV": -5.2}, "S 3p": {"electrons_per_atom": 5.2, "centre_eV": -2.63, "lower_mark_eV": -5.8, "upper_mark_eV": -0.8}}, "shares_within_0.3_eV_of_the_valence_band_top_percent": {"S 3p": 88, "Zn 3d": 10, "the rest": 2}, "shares_within_0.3_eV_of_the_conduction_band_bottom_percent": {"S 3p": 5, "the rest": 95}, "shares_of_the_highest_filled_state_percent": {"S 3p": 89, "Zn 3d": 10, "the rest": 1}, "shares_of_the_lowest_empty_state_percent": {"the rest": 100}}, "ground_state": {"method": "r²SCAN", "program": "our DFT code", "energy_above_hull_meV_per_atom": 0, "magnetic_order": "none"}, "notes_on_the_results": {"notes": ["The rest of the states lies in shells that aren't named, such as most elements' outer s, or in no orbital, as between the atoms. At the conduction-band bottom it is so large that the named shells are a poor description. Most metals' empty p shells aren't projected on, so their neighbours' counts and shares take in part of that weight."]}, "run_times": {"this_property": ["Our DFT code, r²SCAN single point with density of states (36 atoms, 8×8×8 k-mesh, 17×17×17 k-mesh for the density of states): 33 min on 16 vCPUs (Intel Xeon)."]}}